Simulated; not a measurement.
{"material": "amorphous Zr₈₆Ba₁₄ oxide", "family": "optical oxide films and glasses", "design": {"base": "Zr", "second": "Ba", "second_percent": 14, "third": null, "third_percent": 0, "fourth": null, "fourth_percent": 0}, "nominal_atomic_percent": {"Ba": 4.9, "O": 65.03, "Zr": 30.07}, "method": "One cell of this glass, which learned potentials quenched from the melt and DFT then relaxed. One cell's values scatter about the glass's. Springs kept the hot anions from pairing. So fast a quench leaves more disorder than a real glass has, and the composition may really crystallise or unmix. VASP then calculated the cells in r²SCAN+rVV10 at one k-point, without spin. A cell counts as relaxed if no force is over 0.15 eV/Å. A learned potential proposes how the ions follow a strain or a field, and directions in which it slides are pinned. That can leave one cell's modulus a fifth too high. The moduli are Voigt's averages, an upper bound. Neighbours are counted within 1.32 times the cation's usual distance to its three nearest anions, and their means are over the cations. The mean bond length averages each kind of bond's median. The formation energy is from the elements' crystals and molecules, whose runs had their own cutoff and k-meshes, with no correction. The electrons' responses are plain r²SCAN's. The spectrum is of independent electrons on a finer mesh, with the empty bands raised by HSE06's shift. Tauc's line is fitted where α is 30,000 to 200,000 per cm, and no gap is given where it ends well below the cells' lowest transitions. The index is at 633 nm, from ε∞ in a finite field, with that spectrum's dispersion.", "check_against_measurements": {"summary": "Against measurements on dense films and bulk glasses of oxides and oxynitrides, this method's mean error, and its root-mean-square error in a change, were: density 1% low and 5% (45 cases); Young's modulus 18% low and 21% (29 cases); index 1% high and 3% (34 cases); dielectric constant κ 3% low and 37% (76 cases); Tauc gap 13% low and 23% (31 cases, and 1 with no value). Over amorphous materials of all sorts, they were 1% high and 2% for 50 bond lengths, and 1% high and 13% for 53 coordination numbers. No formation energy or thermal conductivity was compared.", "properties": {"density": {"bar": "met", "least_change_taken_as_resolved": "12%"}, "Young's modulus": {"bar": "missed, with an error in a change of 21% (23% among films), against a bar of 11% and 64% for predicting no change", "least_change_taken_as_resolved": "26%"}, "refractive index": {"bar": "missed, with an error in a change of 4.1% among films, against a bar of 3.5% and 19% for predicting no change", "least_change_taken_as_resolved": "7%"}, "dielectric constant κ": {"bar": "missed, with an error in a change of 37% (45% among films), against a bar of 15% and 90% for predicting no change", "least_change_taken_as_resolved": "57%"}, "Tauc gap": {"bar": "missed, with an error in a change of 23%, against a bar of 9% and 39% for predicting no change", "least_change_taken_as_resolved": "26%"}, "mean bond length": {"bar": "missed, with an error in a change of 2.7% among films, against a bar of 2% and 22% for predicting no change", "least_change_taken_as_resolved": "4%"}, "mean coordination number": {"bar": "missed, with an error in a change of 13% (15% among films), against a bar of 10% and 69% for predicting no change", "least_change_taken_as_resolved": "17%"}}}, "known_limit": "In the comparison with measurements, five of nine films with much La or Zr had a calculated κ of 1.6 to 1.8 times the measured one, though two of LaLuO₃ had a third too little. So a rise in κ that comes from adding either may not be real.", "atoms_in_the_cell": {"Ba": 5, "O": 65, "Zr": 30}, "density_g_per_cm3": 5.524, "youngs_modulus_gpa": 123.721, "mean_coordination": 6.686, "mean_bond_length_angstrom": 2.261, "formation_energy_ev_per_atom": -3.635, "bulk_modulus_gpa": 112.548, "shear_modulus_gpa": 46.978, "failures": [], "structure_from_the_learned_potential": {"cubic_cell_side_angstrom": 11.07, "positions_angstrom": {"Ba": [[9.046, 0.241, 3.038], [6.75, 1.384, 7.119], [9.842, 7.141, 10.609], [5.379, 8.989, 9.055], [2.638, 7.053, 0.535]], "O": [[7.733, 5.42, 0.375], [5.156, 9.317, 2.66], [3.132, 0.152, 3.517], [0.589, 6.316, 8.503], [5.691, 7.5, 0.237], [1.005, 10.925, 6.637], [10.872, 3.293, 4.188], [8.164, 8.885, 9.405], [1.753, 7.999, 6.763], [8.116, 1.746, 10.911], [5.665, 4.294, 7.111], [1.881, 8.396, 3.455], [1.272, 0.259, 9.425], [9.145, 11.02, 8.201], [8.626, 7.083, 6.852], [3.915, 9.487, 5.4], [5.684, 4.275, 3.612], [2.06, 2.738, 9.352], [9.973, 7.879, 4.822], [3.709, 1.658, 7.121], [2.138, 0.86, 0.923], [2.838, 8.118, 9.264], [10.554, 8.841, 1.884], [2.02, 1.942, 4.973], [9.244, 5.32, 3.612], [7.622, 9.018, 3.737], [5.86, 0.725, 1.646], [0.459, 2.806, 6.854], [6.923, 3.874, 9.567], [9.358, 1.386, 5.602], [0.522, 8.955, 10.342], [5.996, 0.58, 4.551], [1.158, 6.263, 4.962], [0.373, 6.167, 1.799], [7.795, 2.828, 3.708], [9.202, 3.702, 1.485], [6.904, 9.758, 6.598], [7.894, 9.727, 0.832], [4.383, 0.226, 10.678], [3.898, 6.274, 3.857], [3.914, 2.462, 2.608], [6.101, 7.427, 5.177], [10.952, 4.103, 10.527], [6.487, 6.451, 8.82], [7.202, 6.651, 2.699], [7.437, 5.21, 5.486], [3.612, 4.088, 5.521], [6.707, 0.26, 9.523], [1.908, 4.137, 3.213], [4.729, 2.468, 9.355], [2.69, 9.412, 1.017], [0.605, 2.708, 1.507], [6.371, 3.225, 1.296], [10.244, 2.311, 9.041], [10.589, 8.76, 7.649], [3.979, 6.626, 6.562], [10.442, 4.983, 6.418], [3.953, 5.334, 9.2], [8.348, 3.321, 7.05], [10.373, 0.385, 0.156], [2.044, 4.606, 7.403], [3.227, 10.392, 7.933], [0.434, 0.195, 2.819], [4.323, 5.156, 0.928], [9.239, 5.05, 8.935]], "Zr": [[0.096, 4.199, 8.387], [3.879, 3.663, 7.817], [9.081, 3.55, 5.207], [2.92, 7.675, 5.007], [7.616, 5.166, 7.695], [10.906, 4.317, 2.41], [5.868, 2.081, 3.134], [0.609, 2.035, 10.639], [5.259, 5.442, 5.379], [1.518, 3.976, 5.387], [8.591, 9.078, 7.557], [3.905, 10.799, 1.69], [7.556, 4.625, 2.333], [3.847, 4.517, 2.706], [1.35, 9.444, 8.515], [6.011, 1.729, 10.814], [6.679, 8.422, 1.748], [8.558, 10.86, 10.282], [8.051, 7.038, 4.598], [2.678, 6.529, 8.097], [3.218, 0.945, 9.167], [10.904, 6.971, 6.54], [10.528, 1.123, 7.167], [5.84, 5.515, 10.461], [2.816, 0.26, 5.839], [8.771, 3.678, 10.511], [0.766, 10.189, 0.958], [1.757, 1.684, 2.938], [0.157, 7.577, 3.236], [5.916, 9.578, 4.782]]}}, "structure_relaxed_by_dft": {"cubic_cell_side_angstrom": 11.029, "positions_angstrom": {"Ba": [[9.112, 0.126, 2.967], [6.618, 1.347, 7.21], [9.904, 7.147, 10.554], [5.358, 8.939, 8.945], [2.85, 7.211, 0.734]], "O": [[7.63, 5.464, 0.429], [5.161, 9.221, 2.703], [3.116, 0.143, 3.539], [0.613, 6.226, 8.528], [5.601, 7.495, 0.194], [1.147, 10.802, 6.537], [10.73, 3.732, 4.131], [8.127, 8.833, 9.349], [1.771, 7.935, 6.77], [8.143, 1.757, 10.909], [5.704, 4.296, 6.954], [1.884, 8.247, 3.359], [0.904, 0.368, 9.044], [9.059, 11.021, 8.226], [8.58, 7.145, 6.754], [3.884, 9.412, 5.444], [5.683, 4.167, 3.635], [1.752, 2.82, 9.337], [10.044, 7.98, 4.86], [3.7, 1.653, 6.843], [1.934, 0.965, 0.428], [2.935, 7.964, 9.226], [10.513, 8.776, 1.832], [1.804, 1.954, 4.804], [9.398, 5.958, 3.158], [7.615, 8.993, 3.735], [6.171, 0.699, 1.786], [0.177, 2.828, 6.686], [6.684, 3.692, 9.764], [9.415, 1.156, 5.683], [0.73, 8.928, 10.302], [5.838, 0.558, 4.637], [1.151, 6.181, 4.972], [0.614, 6.168, 1.631], [7.885, 2.738, 3.813], [9.087, 3.724, 1.588], [6.856, 9.757, 6.63], [7.904, 9.566, 0.848], [4.384, 0.587, 11.0], [3.904, 6.221, 3.738], [3.967, 2.289, 2.476], [6.098, 7.425, 5.238], [10.771, 4.119, 10.695], [6.532, 6.34, 8.707], [6.92, 6.599, 2.801], [7.538, 5.213, 5.235], [3.586, 4.049, 5.334], [6.596, 0.259, 9.621], [1.93, 4.007, 3.019], [4.585, 2.364, 9.184], [2.827, 9.64, 1.051], [0.348, 2.504, 1.621], [6.406, 3.253, 1.416], [10.072, 2.382, 8.994], [10.578, 8.724, 7.7], [3.928, 6.498, 6.477], [10.19, 5.048, 6.56], [3.988, 5.188, 9.077], [8.184, 3.29, 7.078], [10.265, 0.24, 0.187], [2.008, 4.478, 7.288], [3.269, 10.465, 8.435], [0.604, 0.13, 2.735], [4.305, 5.062, 0.862], [9.121, 5.033, 8.976]], "Zr": [[0.069, 4.166, 8.392], [3.918, 3.584, 7.587], [9.23, 3.145, 5.401], [2.88, 7.599, 4.952], [7.736, 5.242, 7.478], [10.899, 4.382, 2.181], [6.013, 2.049, 3.247], [0.304, 2.009, 10.647], [5.311, 5.467, 5.271], [1.498, 3.996, 5.275], [8.597, 9.118, 7.524], [4.172, 10.818, 1.872], [7.53, 4.668, 2.449], [3.884, 4.407, 2.643], [1.487, 9.392, 8.468], [6.017, 1.865, 10.826], [6.649, 8.293, 1.724], [8.442, 10.779, 10.294], [8.133, 7.099, 4.545], [2.682, 6.399, 8.079], [2.996, 1.081, 9.547], [10.863, 6.973, 6.538], [10.678, 0.992, 7.384], [5.771, 5.491, 10.356], [2.838, 0.32, 5.635], [8.611, 3.747, 10.582], [0.823, 10.121, 0.971], [1.834, 1.726, 2.809], [0.078, 7.45, 3.153], [5.896, 9.497, 4.843]]}}, "run_times": ["melt and quench on the learned potential PET-MAD-S 1.6 (with VASP's single points, to correct its pressure), 6 runs (100 atoms): 6,893 to 9,572 s each on 4 vCPUs (AMD EPYC).", "r²SCAN+rVV10 relaxation in VASP, 6 runs (100 atoms): 499 to 1,782 s each on 16 vCPUs (AMD EPYC, Intel Xeon).", "r²SCAN response to a field in VASP, 4 runs (100 atoms): 2,484 to 2,811 s each on 16 vCPUs (AMD EPYC).", "r²SCAN+rVV10 force constants in VASP, 4 runs (100 atoms): 544 to 877 s each on 16 vCPUs (AMD EPYC, Intel Xeon).", "r²SCAN+rVV10 elastic constants in VASP, 6 runs (100 atoms): 800 to 1,461 s each on 16 vCPUs (AMD EPYC, Intel Xeon).", "HSE06 levels in VASP, 4 runs (100 atoms): 276 to 502 s each on 16 vCPUs (AMD EPYC, Intel Xeon).", "r²SCAN optical spectrum in VASP, 4 runs (100 atoms): 848 to 1,256 s each on 16 vCPUs (AMD EPYC)."]}